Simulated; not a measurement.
{"formula": "Pd2TiSn", "space_group": "Fm-3m", "property": "relaxed structure and ground state", "method": {"name": "BEEF-vdW", "program": "VASP 6.6.1", "in_general": "The crystal is relaxed with density functional theory in VASP, a plane-wave PAW code, using BEEF-vdW, a nonlocal van der Waals functional that was trained on molecules, solids and surfaces, with spin. DFT starts from a learned potential's guess (PET-MAD or PET-OMat) where that lies near the starting structure, and from the starting structure too where the guess goes far. A few collinear magnetic orders are tried wherever a moment survives, and the relaxation keeps the starting symmetry unless such an order lowers it. All this is at 0 K, for perfectly ordered crystals, without zero-point energy, spin–orbit coupling or a Hubbard U. VASP gives the energies, forces and stresses, and our own optimiser moves the atoms and the cell, with the stress corrected for the finite cutoff."}, "structure": {"cell": {"a": 6.5}, "sites": [["Pd", "8c", 0.25, 0.25, 0.25], ["Ti", "4a", 0, 0, 0], ["Sn", "4b", 0.5, 0.5, 0.5]], "relaxed_in": "BEEF-vdW", "starting_structure": "a calculated one from the Materials Cloud three-dimensional crystals database, as copied in the data set Massive Atomic Diversity", "before_relaxation": {"space_group": "Fm-3m", "cell": {"a": 6.374}, "sites": [["Pd", "8c", 0.25, 0.25, 0.25], ["Ti", "4a", 0, 0, 0], ["Sn", "4b", 0.5, 0.5, 0.5]]}}, "values": {"volume_Å3_per_atom": 17.17, "density_g_per_cm3": 9.18, "formation_energy_eV_per_atom": -0.56, "band_gap_eV": 0.0, "magnetic_order": "none"}, "notes_on_the_results": {"notes": ["Relaxed Pd₂TiSn: space group Fm-3m, 4 atoms in the primitive cell, 17.17 Å³ per atom, 9.18 g/cm³", "Neighbours: Pd has 4 Ti at 2.81 Å, 4 Sn at 2.81 Å and 6 Pd at 3.25 Å. Ti has 8 Pd at 2.81 Å and 6 Sn at 3.25 Å. Sn has 8 Pd at 2.81 Å and 6 Ti at 3.25 Å.", "Formation energy: −0.560 eV per atom, from fcc Pd (space group Fm-3m, ferromagnetic in BEEF-vdW, unlike the real metal), hcp Ti (space group P6_3/mmc) and grey Sn (space group Fd-3m).", "Magnetism: no moments. No lower state came from starting with parallel spins.", "Band gap (BEEF-vdW): none, so it is a metal. The density of states at the Fermi level, averaged over about 0.1 eV, is 0.64 per eV per atom."]}, "run_times": {"this_calculation": ["VASP, BEEF-vdW single point, 3 runs (4 atoms, light settings): from 19 s (4×4×4 k-mesh, spin-polarised) to 47 s (7×7×7 k-mesh, spin-polarised) on 16 vCPUs, summing to 93 s.", "The learned potential PET-OMat, finite-difference Hessian to precondition DFT's relaxation, 2 runs (4 atoms): 8 s each on 4 vCPUs (Intel Xeon).", "VASP, BEEF-vdW relaxation, 2 runs (4 atoms, 3 steps): 60 s (7×7×7 k-mesh) and 3.5 min (12×12×12 k-mesh) on 16 vCPUs.", "VASP, BEEF-vdW single point with band energies (4 atoms, 9×9×9 k-mesh, bands at 72 k-points): 49 s on 16 vCPUs (Intel Xeon).", "Together these used 1.8 vCPU-hours."]}}